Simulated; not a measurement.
{"formula": "Zr3TaS8", "space_group": "R-3m", "property": "plasma frequency and Fermi velocity", "method": {"name": "r²SCAN+rVV10", "program": "The DFT code and BoltzTraP2 26.3.1", "known_error": "In our tests on 28 metals, its plasma frequencies missed the measured ones by 13% in the median and were mostly too high, most of all in the magnets Fe and FeSn, at 1.7 and 2.6 times the measured."}, "notes": ["BoltzTraP2 interpolated the bands from 205 irreducible k-points. The sums over the Fermi surface are at 300 K, without spin–orbit coupling. The plasma frequency is Drude's, unscreened. All electrons are taken to have one mean free path λ, which isn't calculated. Correlations that make electrons heavier are left out."], "structure": {"cell": {"a": 7.186, "c": 17.905}, "sites": [["Zr", "9d", 0.5, 0, 0.5], ["Ta", "3b", 0, 0, 0.5], ["S", "6c", 0, 0, 0.2494], ["S", "18h", 0.1604, 0.8396, 0.5816]], "relaxed_in": "r²SCAN+rVV10", "starting_structure": "a calculated one from the Alexandria database"}, "values": {"plasma_frequency_eV": 2.46, "rms_fermi_velocity_1e5_m_per_s": 3.95, "resistivity_times_mean_free_path_1e-16_ohm_m2": 33.7, "lowest_plasma_frequency_eV": 1.53, "highest_plasma_frequency_eV": 2.81, "resistivity_times_mean_free_path_along_best_axis_1e-16_ohm_m2": 26.7, "resistivity_times_mean_free_path_along_worst_axis_1e-16_ohm_m2": 70.4}, "ground_state": {"method": "r²SCAN+rVV10", "program": "dft", "energy_above_hull_meV_per_atom": 38, "magnetic_order": "none"}, "notes_on_the_results": {"notes": ["The plasma frequency is 2.81 eV in the ab plane and 1.53 along c, with a root mean square of 2.46. On their own k-mesh, these sums have 0.33 states per eV and atom at the Fermi level.", "The resistivity times λ is 26.7 × 10⁻¹⁶ Ω m² in the ab plane and 70.4 along c, with a harmonic mean of 33.7.", "The remaining notes are on the crystal's structure and ground state.", "The crystal's relaxation began in space group C2/m with 12 atoms in the primitive cell, and ended within 0.03 Å of the higher symmetry of space group R-3m.", "The ground state's Fermi level lies about 0.5 eV above a gap of about 0.7 eV, with 1 electron between them for every 12 atoms."]}, "run_times": {"this_property": ["r²SCAN+rVV10 single point with band energies, 3 runs (12 atoms, 192 k-points): from 11 s (bands at 88 k-points) to 22 s (bands at 320 k-points) on 16 vCPUs (AMD EPYC), summing to 46 s.", "BoltzTraP2, band interpolation and Boltzmann transport, 2 runs (12 atoms, 3 bands): 2 s (88 irreducible k-points) and 2 s (205 irreducible k-points) on 4 vCPUs (Intel Xeon).", "Together these used 13 vCPU-minutes."]}}